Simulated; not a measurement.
{"property": "XPS core-level shifts at a defect", "host": "wurtzite GaN", "formula": "GaN", "space_group": "P6_3mc", "defect": "P on a site of N next to an interstitial H", "symbol": "P_N–H_i(+1)", "charge": 1, "series": ["Core-level shifts of P in wurtzite GaN", "Core-level shifts of the host's atoms around a guest on a site of N next to an interstitial H in wurtzite GaN"], "method": "Every value is calculated by DFT, and not measured, in the plane-wave PAW program VASP 6.6.1. The cell has 156 sites, on a lattice from r²SCAN in our DFT code, with one mean-value k-point, a cutoff of 410 eV, a finer grid for the density than usual and the PAW files Ga_d_GW, H, N and P_GW. The start is the lowest state of this charge in an earlier search of many sites, shapes and spins, in r²SCAN and HSE06. Its relaxation is in the meta-GGA r²SCAN, as a closed shell. That state's bonds, charges and core levels are used to choose at most three atoms, within 5.5 Å of the defect. On that structure, r²SCAN, the screened hybrid HSE06 and the GGA PBEsol give each one's binding energy as the difference of two total energies (ΔSCF), without and with a whole core hole. Its electron leaves the cell, the valence electrons relax, and the atoms and the other core electrons are held. The hole has no spin, and there is no spin–orbit coupling. Such an energy holds a constant of the PAW file, so only its shift is given, from a reference in the same supercell. Our own code aligns each cell with the perfect one by its far atoms' core levels, and takes out the potential of a charged defect's images, as Kumagai and Oba's point charges (Phys. Rev. B 89, 195205) in the crystal's calculated static permittivity. Bader charges are from critic2, with the smooth valence density summed in the whole density's basins, so they can differ from all-electron ones. The warm-ups start from neutral atoms' density, which in a charged cell draws a harmless warning from VASP's mixer (BRMIX).", "definitions": "A positive shift is to a higher binding energy. It's that between two peaks of one sample, with one Fermi level, in the limit of few defects. A defect that moves the Fermi level also moves all the peaks together, which isn't counted. A charged defect's own potential is counted, with no screening by free carriers or by a nearby defect of the other sign. The initial-state part is from the Kohn–Sham core level in the ground state, and the screening part is the rest, which is negative where the electrons screen the hole better than at the reference. The final state is the one that an SCF with a closed shell reached, and there are no satellites, widths or intensities. Few atoms lie beside a dilute defect, so a shift doesn't show that its peak could be seen. A small v is a vacancy.", "lab_check": "This method missed its lab check, whose mark was a mean miss of 25%. On 36 shifts of a host's atom with one or two known bonds changed, r²SCAN's mean miss was 0.63 eV, or 56% of the measured shifts' mean size (59% in HSE06 and 52% in PBEsol). Of the 34 that were measured at 0.3 eV or more, it gave 33 the right sign and 1 almost no shift, but it gave the smaller shift of Si–H in silicon the wrong sign. All are lines of O, C, Si, Ge or As, so no metal's line was checked, and none was measured at a lone defect in a bulk crystal. They are of the same bond at a surface, at an interface or in a film, where its strain, screening and charge differ. Our shift was too large in 13 of the 14 where our defect was charged (mostly O–H), and too small in 15 of the 22 where it was neutral. On 6 shifts between two forms of a guest, mostly in heavily doped or implanted samples, r²SCAN's mean miss was 2.55 eV (89%), with every sign right. Most of that miss is from two shifts in SiO₂ between forms of opposite charge, which it made about 2.5 times too large.", "known_error": "In our tests in r²SCAN, a cell about twice as large moved 35 shifts at 16 charged defects by a mean 0.02 eV (1.5% of their mean size) and at most 0.08, and 12 shifts at 6 neutral ones by a mean 0.04 eV (6%) and at most 0.15, at a deep defect in silicon. A cutoff of 600 eV with harder PAW files for the light elements moved 20 shifts by a mean 0.01 eV (0.7%). Like atoms' core levels in the perfect cells differ by up to 0.04 eV, and mostly by under 0.01, so a shift of under 0.1 eV means little. Searching 61 defects again, with three times the random moves, found a lower state at 7 of their 183 stable charges (4%).", "notes": ["H has no core level.", "In our tests on a few gas molecules, the frozen core of this PAW file for P made P 2p shifts about 8% larger than all-electron ΔSCF's in PySCF."], "lines": [{"line": "P 2p", "atom": "P2", "which": "the defect's own P", "neighbours_in_r²SCAN": "4 Ga at 2.18 to 2.25 Å", "Bader_charge_in_r²SCAN_e": -1.02, "against": "the line of P_Ga(+2) in the same crystal", "shift_eV": {"r²SCAN": -5.41, "HSE06": -5.54, "PBEsol": -5.01}, "agreement_between_methods": "The three methods agree on the sign. They span 0.53 eV, or 10% of their mean size.", "parts_in_r²SCAN_eV": {"initial_state": -4.92, "screening": -0.49}, "alignment_and_images_included_in_r²SCAN_eV": -0.26, "reference_sites_in_r²SCAN": [{"neighbours": "4 N at 1.69 to 1.70 Å", "Bader_charge_e": 3.33}]}, {"line": "Ga 2p", "atom": "Ga4", "which": "the Ga whose bonds the defect changes most, or one of several such, which is on or near a site of its own, 1.9 Å from the nearest part of the defect", "neighbours_in_r²SCAN": "2 N at 1.85 Å, 1 H at 1.90 Å and 1 P at 2.18 Å", "Bader_charge_in_r²SCAN_e": 1.33, "against": "the line of Ga in the perfect crystal", "shift_eV": {"r²SCAN": 1.16, "HSE06": 1.19, "PBEsol": 1.09}, "agreement_between_methods": "The three methods agree on the sign. They span 0.10 eV, or 9% of their mean size.", "parts_in_r²SCAN_eV": {"initial_state": 1.5, "screening": -0.34}, "alignment_and_images_included_in_r²SCAN_eV": 0.4, "reference_sites_in_r²SCAN": [{"neighbours": "4 N at 1.95 Å", "Bader_charge_e": 1.61}]}, {"line": "N 1s", "atom": "N3", "which": "an N that is bonded to H, and is on or near a site of its own, 1.0 Å from the nearest part of the defect", "neighbours_in_r²SCAN": "1 H at 1.02 Å and 3 Ga at 1.95 to 1.98 Å", "Bader_charge_in_r²SCAN_e": -1.48, "against": "the line of N in the perfect crystal", "shift_eV": {"r²SCAN": 1.16, "HSE06": 1.17, "PBEsol": 1.03}, "agreement_between_methods": "The three methods agree on the sign. They span 0.14 eV, or 12% of their mean size.", "parts_in_r²SCAN_eV": {"initial_state": 0.9, "screening": 0.26}, "alignment_and_images_included_in_r²SCAN_eV": 0.4, "reference_sites_in_r²SCAN": [{"neighbours": "4 Ga at 1.95 Å", "Bader_charge_e": -1.61}]}], "structure_in_r²SCAN": {"shape": "One H lies between the sites, with 1 N at 1.02 Å. One P lies on a 4-fold site of N, with 4 Ga at 2.18 to 2.25 Å and 1 H at 2.35 Å. Those two atoms are 2.35 Å apart. Of the host's other atoms, these have drawn apart: Ga–N from 1.95 to 2.77 Å.", "largest_force_eV_per_Å": 0.03, "triplet_above_the_closed_shell_at_this_structure_and_k_point_eV": 3.11, "nearest_and_most_shifted_atoms": {"columns": "atom, x, y and z (Å from the defect's middle), Bader charge (e), and initial-state shift (eV; Ga 2p, N 1s and P 2p) from its own site in the perfect crystal, or for one of the defect's own atoms from its reference", "rows": ["H1 -0.008 -0.746 0.910 +0.32 –", "P2 0.008 0.746 -0.910 -1.02 -4.92", "N3 0.000 -1.058 1.883 -1.48 +0.90", "Ga4 0.005 -1.430 -0.865 +1.33 +1.50", "Ga5 0.003 0.861 2.381 +1.63 +0.58", "Ga6 1.829 1.768 -0.193 +1.46 +0.54", "Ga7 -1.815 1.770 -0.199 +1.46 +0.55", "Ga8 0.008 0.748 -3.160 +1.46 +0.56", "Ga9 -1.636 -2.033 2.320 +1.63 +0.46", "Ga10 1.639 -2.032 2.318 +1.63 +0.46", "N11 -1.695 -2.138 -1.037 -1.59 +0.65", "N12 1.704 -2.144 -1.029 -1.59 +0.65", "N13 -1.632 1.699 1.728 -1.60 +0.37", "N14 1.640 1.693 1.734 -1.60 +0.36", "N15 1.641 3.538 -0.938 -1.60 +0.32", "N16 -1.624 3.543 -0.940 -1.60 +0.34", "N17 0.008 -1.165 -3.577 -1.63 +0.54"]}, "references": {"P_Ga(+2)": "One P lies on a 4-fold site of Ga, with 4 N at 1.69 to 1.70 Å."}, "primitive_cell_Å": ["3.1839 0.0000 0.0000", "-1.5920 2.7574 0.0000", "0.0000 0.0000 5.1846"], "supercell_matrix": [[3, -1, 1], [-2, -3, 2], [1, -2, -2]], "nearest_image_Å": 12.6}, "run_times": ["r²SCAN relaxation in VASP, with core levels and a triplet's single point, 2 runs (156 to 157 atoms): 953 to 1,166 s each on 16 vCPUs (AMD EPYC).", "r²SCAN relaxation of the perfect cell in VASP, with core levels (156 atoms): 701 s on 16 vCPUs (AMD EPYC).", "r²SCAN single point in VASP, and its Bader charges in critic2, 3 runs (156 to 157 atoms): 546 to 612 s each on 16 vCPUs (AMD EPYC).", "r²SCAN single points without a core hole and with each, in VASP, from a semilocal warm-up, 4 runs (156 to 157 atoms): 570 to 2,085 s each on 16 vCPUs (AMD EPYC).", "HSE06 single point without a core hole, in VASP, from a semilocal warm-up, 3 runs (156 to 157 atoms): 2,186 to 3,015 s each on 16 vCPUs (AMD EPYC, Intel Xeon).", "HSE06 single point with a core hole, in VASP, from a semilocal warm-up, 6 runs (156 to 157 atoms): 1,786 to 3,425 s each on 16 vCPUs (AMD EPYC, Intel Xeon).", "PBEsol single points without a core hole and with each, in VASP, from a semilocal warm-up, 4 runs (156 to 157 atoms): 486 to 1,029 s each on 16 vCPUs (AMD EPYC).", "PBEsol single point without a core hole, in VASP, from a semilocal warm-up (156 atoms): 181 s on 16 vCPUs (Intel Xeon)."]}